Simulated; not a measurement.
{"formula": "CaHf2Ir3", "space_group": "P4/mmm", "property": "relaxed structure and formation energy", "method": {"name": "r²SCAN", "program": "dft", "known_error": "On alloys and other crystals with few anions or none in our tests, it missed measured formation enthalpies by 0.05 eV per atom and volumes by 1.5% on average. Its competing phases and elements may have used one too. Put on one zero, their energies agreed within 0.13 meV per atom in nine of ten, but about one magnetic run in fifty ended in another state."}, "notes": ["A learned potential took the relaxation's first steps, and DFT finished it. No distortion of lower symmetry was looked for, except any that an order of spins or orbitals brings, so the crystal may be unstable against one.", "The values with spin–orbit coupling rest on a further run, with no atom moved and the spins started along c. All the others leave it out.", "The hull is built from a list of measured and predicted phases of these elements, in the same method. Most of those were relaxed by a learned potential and then loosely by DFT, which in a few left the potential's cell as it was.", "In our tests the cohesive energies of 22 transition metals missed by 0.4 eV per atom on average, and a compound carries its elements' errors in proportion.", "The states at the Fermi level are averaged over about 0.1 eV.", "A label such as Ir1 counts that element's sites, in the structure's order.", "The formation energy is relative to fcc Ca, hcp Hf and fcc Ir.", "Our list of phases has no other structure of this formula, so none was compared."], "caution": "Some of these results are doubtful; see the notes after them.", "structure": {"cell": {"a": 3.214, "c": 10.696}, "sites": [["Ca", "1a", 0, 0, 0], ["Hf", "2g", 0, 0, 0.3376], ["Ir", "1d", 0.5, 0.5, 0.5], ["Ir", "2h", 0.5, 0.5, 0.2005]], "relaxed_in": "r²SCAN", "before_relaxation": {"source": "a calculated one from the Alexandria database", "space_group": "P4/mmm", "cell": {"a": 3.232, "c": 10.73}, "sites": [["Ca", "1a", 0, 0, 0], ["Hf", "2g", 0, 0, 0.3392], ["Ir", "1d", 0.5, 0.5, 0.5], ["Ir", "2h", 0.5, 0.5, 0.1998]]}}, "values": {"formation_energy_eV_per_atom": -0.87, "energy_above_hull_meV_per_atom": 0, "cohesive_energy_eV_per_atom": 6.9, "band_gap_eV": 0.0, "states_at_fermi_level_per_eV_per_atom": 0.42, "unenhanced_sommerfeld_coefficient_mJ_per_K2_per_mol_of_atoms": 1.0, "density_g_per_cm3": 14.64, "volume_Å3_per_atom": 18.41, "magnetic_order": "ferromagnetic", "kind_of_order_is_decided_in_this_method": false, "net_moment_μB_per_formula_unit": 0.05, "formation_energy_with_spin_orbit_eV_per_atom": -0.86, "band_gap_with_spin_orbit_eV": 0.0, "states_at_fermi_level_with_spin_orbit_per_eV_per_atom": 0.43, "dimensions_of_bonding": 3, "is_polar": false, "nearest_neighbours_Å": {"Hf–Ir": 2.7, "Ca–Ir": 3.12}, "neighbours": {"Ca": "8 Ir at 3.12 Å and 4 Ca at 3.21 Å", "Hf": "8 Ir (4 at 2.70 and 4 at 2.86 Å) and 5 Hf (4 at 3.21 and 1 at 3.47 Å)", "Ir1": "8 Hf at 2.86 Å and 6 Ir (2 at 3.20 and 4 at 3.21 Å)", "Ir2": "4 Hf at 2.70 Å, 4 Ca at 3.12 Å and 5 Ir (1 at 3.20 and 4 at 3.21 Å)"}, "shortest_distances_of_other_pairs_Å": {"Ca–Hf": 3.61}, "lowest_mixture_of_other_formulas": [{"formula": "CaHfIr2", "space_group": "P4/mmm", "share_of_atoms": 0.667, "formation_energy_eV_per_atom": -0.773, "structure_is_from": "OQMD"}, {"formula": "HfIr", "space_group": "Cmcm", "share_of_atoms": 0.333, "formation_energy_eV_per_atom": -1.053, "structure_is_by_analogy": true}], "energy_above_that_mixture_meV_per_atom": -3}, "notes_on_the_results": {"notes": ["The relaxed crystal is itself among the listed phases, one from Alexandria.", "The magnetic order is undecided, since the lowest states are too close to rank with confidence. DFT often gives a metal weak moments that the real one lacks, so this one's may not be real."]}, "run_times": {"relaxation_and_ground_state": ["The learned potential PET-MAD, first guess at the structure, which DFT may not use (6 atoms): 11 s on 4 vCPUs (Intel Xeon).", "r²SCAN single point, 13 runs: from 9 s (6 atoms, 288 k-points, light settings) to 89 s (12 atoms, 144 k-points, spin-polarised, light settings) on 4 vCPUs (AMD EPYC), summing to 6.0 min.", "r²SCAN single point, 2 runs (12 atoms, 484 k-points, spin-polarised): 19 to 22 s each on 16 vCPUs (AMD EPYC).", "r²SCAN relaxation, 3 runs (6 atoms, spin-polarised): from 15 s to 19 s (both of those: 324 k-points, 6 steps) on 16 vCPUs (AMD EPYC), summing to 52 s.", "r²SCAN single point with band energies (6 atoms, 968 k-points, bands at 196 k-points, spin-polarised): 18 s on 16 vCPUs (AMD EPYC).", "r²SCAN single point with density of states, 2 runs (6 atoms, 243 k-points, 1,944-point k-mesh for the density of states, spin-polarised): 11 to 14 s each on 16 vCPUs (AMD EPYC).", "r²SCAN+SOC single point with density of states (6 atoms, 243 k-points, 1,944-point k-mesh for the density of states): 94 s on 16 vCPUs (AMD EPYC).", "Together these used 86 vCPU-minutes."]}}